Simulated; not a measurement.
{"material": "amorphous Zn₇₇Ge₁₃W₁₀ oxide", "nominal_atomic_percent": {"Ge": 5.58, "O": 57.08, "W": 4.29, "Zn": 33.05}, "how_its_cells_were_made": "The learned potential PET-MAD-S 1.6 cooled 6 melts of about 101 atoms (starting temperature 2200 to 2700 K) at 47 to 59 K/ps, with its pressure corrected to DFT's, to 45% of their starting temperature, and then to 300 K in a few ps. VASP, in r²SCAN+rVV10 without spin, then relaxed each glass's atoms and volume at 0 K. Springs kept the hot anions from pairing. So fast a quench leaves more disorder than a real glass has, and the composition may really crystallise or unmix.", "cell": "Number 1 of 6. One cell's values scatter about the glass's.", "atoms_in_the_cell": {"Ge": 6, "O": 57, "W": 4, "Zn": 33}, "structure": {"method": "A learned potential's quench, last relaxed in r²SCAN+rVV10 by our DFT code.", "cubic_cell_side_angstrom": 10.772, "positions_angstrom": {"Ge": [[5.85, 10.65, 0.52], [9.99, 7.68, 8.35], [7.74, 0.91, 2.89], [8.74, 5.89, 5.0], [1.55, 10.01, 4.28], [0.58, 8.93, 0.25]], "O": [[9.55, 0.36, 8.29], [7.95, 7.46, 1.13], [1.84, 1.52, 9.17], [3.55, 7.18, 9.82], [4.89, 5.84, 7.21], [5.97, 3.25, 6.36], [9.25, 10.69, 5.32], [8.87, 3.29, 7.06], [2.19, 6.01, 4.81], [6.53, 8.81, 5.69], [7.29, 10.17, 10.46], [2.4, 4.23, 2.67], [5.59, 6.12, 1.07], [10.35, 5.63, 5.66], [3.88, 3.64, 8.96], [10.18, 10.24, 0.46], [2.99, 3.48, 6.28], [10.16, 5.96, 8.66], [2.0, 5.0, 10.66], [6.67, 2.57, 9.22], [9.2, 1.85, 2.65], [7.09, 1.48, 4.41], [8.1, 9.97, 2.77], [7.05, 5.46, 9.01], [1.13, 3.73, 8.06], [3.14, 9.47, 3.77], [0.43, 8.49, 9.34], [2.53, 1.87, 1.16], [10.42, 8.29, 6.78], [0.18, 3.07, 4.81], [10.52, 5.18, 2.48], [1.32, 0.08, 5.8], [6.94, 0.39, 7.51], [5.42, 8.39, 8.29], [3.89, 1.33, 7.39], [5.14, 7.82, 3.62], [0.83, 0.41, 3.18], [2.92, 6.9, 1.91], [7.59, 5.95, 6.34], [4.98, 0.03, 5.13], [5.14, 9.38, 1.44], [5.04, 4.93, 3.9], [8.31, 8.07, 8.63], [6.54, 1.22, 1.56], [10.58, 2.34, 0.24], [8.13, 4.48, 4.11], [2.2, 6.73, 7.58], [0.51, 8.58, 4.2], [2.91, 9.51, 8.52], [0.14, 7.58, 1.22], [3.91, 2.0, 3.75], [3.77, 8.26, 6.18], [4.89, 3.45, 1.32], [8.67, 7.29, 3.95], [4.7, 0.61, 10.22], [7.66, 4.26, 1.24], [2.13, 9.65, 0.57]], "W": [[4.88, 9.03, 5.0], [2.79, 2.72, 7.92], [3.66, 7.95, 8.23], [3.49, 2.87, 2.29]], "Zn": [[10.6, 1.09, 9.62], [1.46, 3.18, 10.69], [1.33, 5.58, 8.92], [7.85, 9.9, 8.62], [6.65, 2.91, 0.31], [8.6, 4.96, 8.0], [7.27, 5.94, 0.04], [1.26, 5.95, 1.47], [10.55, 10.28, 6.82], [0.92, 4.66, 4.08], [6.68, 7.05, 7.78], [8.17, 1.85, 8.11], [9.42, 6.78, 2.2], [7.31, 10.7, 5.7], [5.8, 5.13, 5.61], [4.74, 1.98, 5.52], [8.51, 9.3, 0.92], [6.23, 4.8, 2.46], [6.17, 7.77, 1.95], [10.73, 3.75, 6.54], [3.66, 6.22, 3.54], [2.86, 0.07, 9.99], [3.28, 8.8, 1.91], [0.9, 7.24, 5.65], [5.74, 4.16, 8.22], [5.47, 1.11, 8.49], [3.81, 5.89, 0.43], [7.7, 3.06, 5.43], [9.36, 9.08, 4.23], [0.01, 1.04, 1.63], [10.49, 1.3, 4.59], [9.18, 3.79, 2.4], [3.17, 5.45, 6.37]]}}, "density": {"method": "The volume that VASP's r²SCAN+rVV10 gave after the learned potential's quench.", "known_error": "It was 4% from the measured density (root mean square) in 45 oxide glasses and dense films.", "g_per_cm3": 5.63}, "thermal_conductivity": {"method": "Calculated by the harmonic theory of Allen and Feldman, in r²SCAN+rVV10 without spin, by our plane-wave PAW DFT code. That relaxed the cell's atoms again at its volume, to 0.003 eV/Å, and found its force constants by perturbation theory, at 500 eV and Γ. They were interpolated to 4×4×4 wavevectors, with the long-ranged forces of the Born charges. A mode's diffusivity sums its couplings to the others by the heat flux, and we gave that sum's delta function a Gaussian's standard deviation of 0.95 meV, which is four spacings of the lower half of the modes. The modes have Bose–Einstein statistics, and the structure is frozen at every temperature. Anharmonicity, the long free paths of sound waves, any electrons' heat and a film's interfaces are left out.", "known_error": "It usually reads low, and it failed its check on films. For about 55 bulk oxide glasses at room temperature, it gave a median 0.8 of the measured value, and 0.65 to 1.1 for eight in ten. About a quarter of those were measured as diffusivities, which we multiplied by our own heat capacities. For 19 oxide and nitride films the median was 0.8 too, but that range was 0.5 to 1.6, and it predicted the changes between one laboratory's films no better than assuming none. In–Zn and In–Ga–Zn oxides read 0.45 to 0.75, and no oxide of Hf or Zr could be checked. Other temperatures are nearly unchecked, and the cold values can be much lower still, as Si₃N₄'s was at 100 K.", "cautions": ["Some of these results are doubtful; see the notes after them."], "at_300_k_w_per_m_k": 0.659, "along_x_y_and_z_at_300_k_w_per_m_k": [0.645, 0.658, 0.672], "by_temperature_w_per_m_k": {"100 K": 0.418, "150 K": 0.521, "200 K": 0.586, "250 K": 0.629, "300 K": 0.659, "400 K": 0.695, "500 K": 0.715, "600 K": 0.727}, "notes_on_the_results": {"cautions": ["In this cell, some interpolated modes away from Γ are imaginary, and are left out."]}}, "dielectric_response": {"method": "Perturbation theory in r²SCAN+rVV10 by our DFT code, on a shifted 2×2×2 mesh, with the ions' part from the harmonic modes at Γ. One soft mode can dominate that part in a cell.", "known_error": "These weren't themselves checked against measurements. In 356 oxide cells both constants were a median 2% above those of a method in VASP, whose static constant erred by about 25% against measured oxides. That one was 1.6 to 1.8 times too high for five of nine films with much La or Zr, and only 0.4 to 0.6 of the four highest measured constants, those of Nb₂O₅, SrTa₂O₆, LaLuO₃ and a bismuth borate.", "electronic_dielectric_constant": 3.84, "static_dielectric_constant": 13.4, "mean_born_charges_e": {"Ge": 3.24, "O": -1.94, "W": 4.98, "Zn": 2.15}}, "run_times": ["r²SCAN+rVV10 relaxation, perturbation theory with a field and Allen–Feldman sums in our DFT code (100 atoms): 555 s on 16 vCPUs (AMD EPYC)."]}